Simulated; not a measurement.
{"property": "XPS core-level shifts at a defect", "host": "silicon", "formula": "Si", "space_group": "Fd-3m", "defect": "Ge on a site of Si next to an interstitial Li", "symbol": "Ge_Si–Li_i(+1)", "charge": 1, "series": ["Core-level shifts of Li in silicon", "Core-level shifts of Ge in silicon", "Core-level shifts of the host's atoms around a guest on a site of Si next to an interstitial Li in silicon"], "method": "Every value is calculated by DFT, and not measured, in the plane-wave PAW program VASP 6.6.1. The cell has 216 sites, on a lattice from r²SCAN in our DFT code, with one mean-value k-point, a cutoff of 410 eV, a finer grid for the density than usual and the PAW files Ge_d_GW, Li_GW and Si_GW. The start is the lowest state of this charge in an earlier search of many sites, shapes and spins, in r²SCAN and HSE06. Its relaxation is in the meta-GGA r²SCAN, as a closed shell. That state's bonds, charges and core levels are used to choose at most three atoms, within 5.5 Å of the defect. On that structure, r²SCAN, the screened hybrid HSE06 and the GGA PBEsol give each one's binding energy as the difference of two total energies (ΔSCF), without and with a whole core hole. Its electron leaves the cell, the valence electrons relax, and the atoms and the other core electrons are held. The hole has no spin, and there is no spin–orbit coupling. Such an energy holds a constant of the PAW file, so only its shift is given, from a reference in the same supercell. Our own code aligns each cell with the perfect one by its far atoms' core levels, and takes out the potential of a charged defect's images, as Kumagai and Oba's point charges (Phys. Rev. B 89, 195205) in the crystal's calculated static permittivity. The warm-ups start from neutral atoms' density, which in a charged cell draws a harmless warning from VASP's mixer (BRMIX).", "definitions": "A positive shift is to a higher binding energy. It's that between two peaks of one sample, with one Fermi level, in the limit of few defects. A defect that moves the Fermi level also moves all the peaks together, which isn't counted. A charged defect's own potential is counted, with no screening by free carriers or by a nearby defect of the other sign. The initial-state part is from the Kohn–Sham core level in the ground state, and the screening part is the rest, which is negative where the electrons screen the hole better than at the reference. The final state is the one that an SCF with a closed shell reached, and there are no satellites, widths or intensities. Few atoms lie beside a dilute defect, so a shift doesn't show that its peak could be seen. A small v is a vacancy.", "lab_check": "This method missed its lab check, whose mark was a mean miss of 25%. On 36 shifts of a host's atom with one or two known bonds changed, r²SCAN's mean miss was 0.63 eV, or 56% of the measured shifts' mean size (59% in HSE06 and 52% in PBEsol). Of the 34 that were measured at 0.3 eV or more, it gave 33 the right sign and 1 almost no shift, but it gave the smaller shift of Si–H in silicon the wrong sign. All are lines of O, C, Si, Ge or As, so no metal's line was checked, and none was measured at a lone defect in a bulk crystal. They are of the same bond at a surface, at an interface or in a film, where its strain, screening and charge differ. Our shift was too large in 13 of the 14 where our defect was charged (mostly O–H), and too small in 15 of the 22 where it was neutral. On 6 shifts between two forms of a guest, mostly in heavily doped or implanted samples, r²SCAN's mean miss was 2.55 eV (89%), with every sign right. Most of that miss is from two shifts in SiO₂ between forms of opposite charge, which it made about 2.5 times too large.", "known_error": "In our tests in r²SCAN, a cell about twice as large moved 35 shifts at 16 charged defects by a mean 0.02 eV (1.5% of their mean size) and at most 0.08, and 12 shifts at 6 neutral ones by a mean 0.04 eV (6%) and at most 0.15, at a deep defect in silicon. A cutoff of 600 eV with harder PAW files for the light elements moved 20 shifts by a mean 0.01 eV (0.7%). Like atoms' core levels in the perfect cells differ by up to 0.04 eV, and mostly by under 0.01, so a shift of under 0.1 eV means little. Searching 61 defects again, with three times the random moves, found a lower state at 7 of their 183 stable charges (4%).", "notes": ["With one k-point, atoms that should be alike beside a deep defect in silicon can differ in their places and shifts, and the most shifted of them is the one given. ", "In our tests on a few gas molecules, the frozen core of this PAW file for Si made Si 2p shifts about 10% larger than all-electron ΔSCF's in PySCF with bonds to F or Cl, and about 20% with bonds to O."], "lines": [{"line": "Li 1s", "atom": "Li1", "which": "the defect's own Li", "neighbours_in_r²SCAN": "1 Ge at 2.44 Å and 9 Si at 2.45 to 2.76 Å", "against": "the line of Li_i(+1) in the same crystal", "shift_eV": {"r²SCAN": 0.04, "HSE06": 0.03, "PBEsol": 0.04}, "agreement_between_methods": "The three methods agree that it's within 0.1 eV of zero. They span 0.01 eV.", "parts_in_r²SCAN_eV": {"initial_state": 0.01, "screening": 0.03}, "alignment_and_images_included_in_r²SCAN_eV": -0.01, "reference_sites_in_r²SCAN": [{"neighbours": "10 Si at 2.44 to 2.75 Å"}]}, {"line": "Ge 2p", "atom": "Ge2", "which": "the defect's own Ge", "neighbours_in_r²SCAN": "4 Si at 2.38 to 2.44 Å and 1 Li at 2.44 Å", "against": "the line of Ge_Si(0) in the same crystal", "shift_eV": {"r²SCAN": 0.51, "HSE06": 0.52, "PBEsol": 0.47}, "agreement_between_methods": "The three methods agree on the sign. They span 0.05 eV, or 10% of their mean size.", "parts_in_r²SCAN_eV": {"initial_state": 0.54, "screening": -0.03}, "alignment_and_images_included_in_r²SCAN_eV": 0.22, "reference_sites_in_r²SCAN": [{"neighbours": "4 Si at 2.39 to 2.40 Å"}]}, {"line": "Si 2p", "atom": "Si5", "which": "the Si whose bonds the defect changes most, or one of several such, which is on or near a site of its own, 2.4 Å from the nearest part of the defect", "neighbours_in_r²SCAN": "3 Si at 2.35 to 2.39 Å, 1 Ge at 2.44 Å and 1 Li at 2.76 Å", "against": "the line of Si in the perfect crystal", "shift_eV": {"r²SCAN": 0.44, "HSE06": 0.45, "PBEsol": 0.41}, "agreement_between_methods": "The three methods agree on the sign. They span 0.04 eV, or 9% of their mean size.", "parts_in_r²SCAN_eV": {"initial_state": 0.49, "screening": -0.05}, "alignment_and_images_included_in_r²SCAN_eV": 0.21, "reference_sites_in_r²SCAN": [{"neighbours": "4 Si at 2.36 Å"}]}], "structure_in_r²SCAN": {"shape": "One Li lies between the sites, with 1 Ge at 2.44 Å and 9 Si at 2.45 to 2.76 Å. One Ge lies on a 4-fold site of Si, with 4 Si at 2.38 to 2.44 Å and 1 Li at 2.44 Å. Those two atoms are 2.44 Å apart.", "largest_force_eV_per_Å": 0.03, "triplet_above_the_closed_shell_at_this_structure_and_k_point_eV": 1.08, "nearest_and_most_shifted_atoms": {"columns": "atom, x, y and z (Å from the defect's middle), and initial-state shift (eV; Ge 2p, Li 1s and Si 2p) from its own site in the perfect crystal, or for one of the defect's own atoms from its reference", "rows": ["Li1 0.705 -0.706 0.705 +0.01", "Ge2 -0.705 0.706 -0.705 +0.54", "Si3 -2.076 2.078 -2.077 +0.42", "Si4 0.731 2.055 0.730 +0.49", "Si5 0.731 -0.729 -2.055 +0.49", "Si6 -2.055 -0.731 0.732 +0.49", "Si7 2.122 -2.121 -0.699 +0.50", "Si8 2.122 0.699 2.121 +0.50", "Si9 -0.700 -2.123 2.124 +0.50", "Si10 0.708 -3.451 0.709 +0.45", "Si11 0.708 -0.709 3.452 +0.45", "Si12 3.452 -0.708 0.708 +0.45", "Si13 -3.394 0.647 -3.395 +0.22", "Si14 -3.394 3.395 -0.647 +0.22", "Si15 -0.645 3.396 -3.395 +0.22", "Si16 -0.658 3.387 2.083 +0.26"]}, "references": {"Ge_Si(0)": "One Ge lies on a 4-fold site of Si, with 4 Si at 2.39 to 2.40 Å.", "Li_i(+1)": "One Li lies between the sites, with 10 Si at 2.44 to 2.75 Å."}, "primitive_cell_Å": ["0.0000 2.7221 -2.7221", "-2.7221 -2.7221 0.0000", "0.0000 2.7221 2.7221"], "supercell_matrix": [[-3, -6, -3], [-3, 0, 3], [-3, 0, -3]], "nearest_image_Å": 16.3}, "run_times": ["r²SCAN relaxation in VASP, with core levels and a triplet's single point, 3 runs (216 to 217 atoms): 584 to 1,030 s each on 16 vCPUs (AMD EPYC).", "r²SCAN relaxation of the perfect cell in VASP, with core levels (216 atoms): 643 s on 16 vCPUs (AMD EPYC).", "r²SCAN single point in VASP, and its Bader charges in critic2 (216 atoms): 1,472 s on 16 vCPUs (AMD EPYC).", "r²SCAN single points without a core hole and with each, in VASP, from a semilocal warm-up, 4 runs (216 to 217 atoms): 505 to 1,454 s each on 16 vCPUs (AMD EPYC, Intel Xeon).", "HSE06 single point without a core hole, in VASP, from a semilocal warm-up, 4 runs (216 to 217 atoms): 1,165 to 1,721 s each on 16 vCPUs (AMD EPYC, Intel Xeon).", "HSE06 single point with a core hole, in VASP, from a semilocal warm-up, 6 runs (216 to 217 atoms): 1,073 to 2,151 s each on 16 vCPUs (AMD EPYC, Intel Xeon).", "PBEsol single points without a core hole and with each, in VASP, from a semilocal warm-up, 4 runs (216 to 217 atoms): 383 to 1,077 s each on 16 vCPUs (AMD EPYC).", "PBEsol single point without a core hole, in VASP, from a semilocal warm-up (216 atoms): 143 s on 16 vCPUs (Intel Xeon)."]}